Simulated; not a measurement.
{"formula": "LiCdGaF6", "space_group": "P-31c", "property": "spin–orbit splittings at the band edges", "method": {"name": "r²SCAN with spin–orbit coupling", "program": "dft", "known_error": "In our tests on 11 semiconductors with no atom heavier than tellurium, r²SCAN's split-off energies were typically 5% under the measured ones (in Carrier and Wei, arXiv:cond-mat/0403409), while its gaps are usually too narrow, and its spin splittings have had only one test against measurement (Sakano et al., arXiv:1205.3005)."}, "notes": ["The bands, and so the gap, were made self-consistent with spin–orbit coupling, with no atom moved.", "The crystal has an inversion, which with time reversal keeps every level twofold, so no band's spins are split.", "Coordinates of k are in the reciprocal axes of the conventional cell.", "The remaining notes are on the crystal's structure and ground state.", "The gap of a halide in r²SCAN is typically 25 to 35% too narrow, by our tests."], "values": {"r²SCAN_gap_without_the_coupling_eV": 5.42, "r²SCAN_gap_with_the_coupling_eV": 5.42, "valence_top_at": "near k = (0.29, 0.29, 0.38)", "conduction_bottom_at": "Γ", "valence_spin_splitting_meV": 0, "valence_spin_splitting_coefficient_α_eV_Å": 0, "conduction_spin_splitting_meV": 0, "conduction_spin_splitting_coefficient_α_eV_Å": 0}, "structure": {"cell": {"a": 5.065, "c": 9.536}, "sites": [["Li", "2c", "1/3", "2/3", 0.25], ["Cd", "2b", 0, 0, 0], ["Ga", "2d", "2/3", "1/3", 0.25], ["F", "12i", 0.0158, 0.3653, 0.639]], "relaxed_in": "r²SCAN", "starting_structure": "a calculated one from the Alexandria database"}, "ground_state": {"method": "r²SCAN", "program": "dft", "energy_above_hull_meV_per_atom": 0, "magnetic_order": "none"}, "notes_on_the_results": {"notes": ["Without the coupling, neither edge is a threefold level that lies clear of the other bands, so no split-off energy is given."]}, "run_times": {"this_property": ["r²SCAN+SOC single point with band energies (18 atoms, 48 k-points, with a search for the band edges over many further k-points): 16 s on 16 vCPUs (Intel Xeon)."]}}